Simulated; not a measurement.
{"formula": "Nb3B2", "space_group": "P4/mbm", "property": "lattice thermal conductivity", "of": {"temperature_K": 300}, "method": {"name": "the phonons' Boltzmann equation with three-phonon, four-phonon and isotope scattering but none by electrons, and wave-like tunnelling between branches, on forces from r²SCAN", "program": "The DFT code, phono3py 4.13 and FourPhonon 1.3, with our own scripts for the force constants", "known_error": "In our test on six metals, against the lattice's part in published calculations that have the electrons' scattering, three came within 15% and three were about 2 to 4 times too high, and four carbides and nitrides that we checked for their high values were 4 to 9 times too high."}, "notes": ["The conductivity is a mean over directions, for the perfect lattice as it is at 0 K, whether or not that survives to this temperature.", "The force constants were fitted to the forces in 82 randomly displaced supercells, without the long-range forces of Born charges, which need a gap.", "In r²SCAN the crystal has no gap, or one of under 0.1 eV. Heat that electrons carry, which is most of a good metal's, is left out, and so is their scattering of phonons. In our test, InAs, InSb and black phosphorus, whose calculated gaps are under 0.1 eV, came within 13% of their measured conductivities. Cu, TiC and θ-TaN came within 15% of the lattice's part in published calculations that have that scattering, but W was 4 times as high. Al was about 2 to 3.5 times as high as published even without it.", "The strongest bonds set the cubic forces' share, which says little of a loosely held atom.", "The carriers' medians are weighted by the heat that each mode carries, and that of the free path needn't be the product of the other two. These medians follow whichever modes still carry the heat, so more scattering can raise them.", "Branches are counted from the lowest at each wavevector.", "The phonons' mesh has 1,215 wavevectors, and a listed mode's share of the heat is that of all its equivalent wavevectors together. The modes nearest Γ also stand for the longer waves that the mesh misses, so their shares, and those of the lowest frequencies, depend on the mesh.", "The grains' walls are taken to scatter every phonon.", "The heat capacity and the diffusivity too are the vibrations' alone.", "The supercells' electrons are smeared by 0.2 eV, which weakens any anomaly that comes from the Fermi surface.", "Wavevectors q are in the reciprocal axes of the conventional cell."], "caution": "Some of these results are doubtful; see the notes after them.", "values": {"conductivity_W_per_m_K": 150, "conductivity_by_axis_W_per_m_K": {"a": 140, "b": 140, "c": 160}, "isotopically_pure_conductivity_W_per_m_K": 150, "conductivity_in_100_nm_grains_W_per_m_K": 43, "lattice_thermal_diffusivity_mm2_per_s": 58, "isochoric_heat_capacity_MJ_per_m3_K": 2.56, "heat_carriers": {"median_free_path_nm": 260, "median_speed_km_per_s": 3.4, "median_lifetime_ps": 79, "percent_of_heat_capacity_that_carries_half_the_heat": 6.3}, "frequency_below_which_heat_is_carried_cm-1": {"50%": 168, "90%": 210}, "percent_of_heat_by_frequency_cm-1": {"0 to 125": 20, "125 to 150": 14, "150 to 175": 24, "175 to 200": 26, "200 to 225": 11, "over 225": 4}, "percent_of_heat_by_branch": {"1": 16, "2": 16, "3": 25, "4": 10, "5": 11, "6": 4, "7 to 30": 18}, "modes_that_carry_the_most_heat": [{"branch": 3, "at": "q = (2/9, 1/9, 1/5)", "equivalent_wavevectors": 16, "frequency_cm-1": 169, "speed_km_per_s": 5.6, "lifetime_ps": 100, "percent_of_heat": 1.2}, {"branch": 3, "at": "q = (2/9, 1/9, 1/15)", "equivalent_wavevectors": 16, "frequency_cm-1": 112, "speed_km_per_s": 6.9, "lifetime_ps": 49, "percent_of_heat": 0.9}, {"branch": 5, "at": "q = (1/3, 2/9, 2/15)", "equivalent_wavevectors": 16, "frequency_cm-1": 176, "speed_km_per_s": 5.0, "lifetime_ps": 94, "percent_of_heat": 0.9}, {"branch": 5, "at": "q = (4/9, 1/9, 1/15)", "equivalent_wavevectors": 16, "frequency_cm-1": 176, "speed_km_per_s": 4.8, "lifetime_ps": 110, "percent_of_heat": 0.9}, {"branch": 3, "at": "q = (2/9, 1/9, 2/15)", "equivalent_wavevectors": 16, "frequency_cm-1": 138, "speed_km_per_s": 6.4, "lifetime_ps": 54, "percent_of_heat": 0.8}, {"branch": 3, "at": "q = (1/3, 1/9, 1/15)", "equivalent_wavevectors": 16, "frequency_cm-1": 144, "speed_km_per_s": 5.3, "lifetime_ps": 76, "percent_of_heat": 0.8}, {"branch": 3, "at": "q = (2/9, 1/9, 0)", "equivalent_wavevectors": 8, "frequency_cm-1": 100, "speed_km_per_s": 7.0, "lifetime_ps": 80, "percent_of_heat": 0.7}, {"branch": 3, "at": "q = (1/3, 1/9, 0)", "equivalent_wavevectors": 8, "frequency_cm-1": 138, "speed_km_per_s": 5.8, "lifetime_ps": 130, "percent_of_heat": 0.7}], "heat_capacity_weighted_anharmonic_linewidth_percent_of_frequency": 0.15, "cubic_forces_at_classical_thermal_displacements_percent_of_harmonic": 9, "four_phonon_percent_of_heat_carrying_phonons_scattering": 7, "tunnelling_percent_of_conductivity": 0}, "measured": ["Measured: thermal conductivity 12 W/(m K) (300 K)."], "structure": {"cell": {"a": 6.206, "c": 3.296}, "sites": [["Nb", "2a", 0, 0, 0], ["Nb", "4h", 0.1784, 0.6784, 0.5], ["B", "4g", 0.3946, 0.8946, 0]], "relaxed_in": "r²SCAN", "starting_structure": "a calculated one from the Materials Project"}, "ground_state": {"method": "r²SCAN", "program": "dft", "energy_above_hull_meV_per_atom": 0, "magnetic_order": "none"}, "notes_on_the_results": {"notes": ["Its phonons live so long that scattering by electrons, which is left out, may well dominate. So the conductivity may be several times too high, and fall too fast with temperature.", "The conductivity would be 10% higher without four-phonon scattering, and 9% lower in the relaxation-time approximation.", "Our own correction for the longest sound waves, which phono3py's mesh samples poorly, gives 2% of the conductivity.", "A separate calculation of its harmonic spectrum, by frozen waves, found no imaginary mode at its own wavevectors."]}, "run_times": {"this_property": ["Drawing of randomly displaced supercells: 1 s on 4 vCPUs (AMD EPYC).", "r²SCAN single point, 86 runs: from 8 s (30 atoms, 48 k-points) to 77 s (50 atoms, 4×4×4 k-mesh) on 16 vCPUs, summing to 37 min.", "phono3py and FourPhonon, phonon Boltzmann transport with three-phonon scattering and randomly sampled four-phonon processes, after a fit of force constants to given forces (10 atoms, 1,215 three-phonon q-points): 3.3 min on 16 vCPUs (AMD EPYC).", "Together these used 11 vCPU-hours."]}}